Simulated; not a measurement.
{"formula": "Cr3C2", "space_group": "Pnma", "property": "magnetic moments under pressure", "method": {"name": "r²SCAN, from cells of slightly less and more volume with the shape and atoms relaxed, at 0 K", "program": "dft", "known_error": "In our tests of r²SCAN on three strongly magnetic metals, the net moment's fall with pressure was within 12% of the measured one in two of them, but three times too small in YFe₂, and in 29 crystals whose d ln m/d ln V was 1 or more, another meta-GGA found no magnetic order in half, and typically differed by a factor of two in the rest."}, "notes": ["The remaining notes are on the crystal's structure and ground state.", "r²SCAN can give a metal moments that are too large, or that the real one lacks, and can choose the wrong order."], "caution": "The crystal's structure or ground state is in some doubt; see the notes after the results.", "structure": {"cell": {"a": 5.543, "b": 2.795, "c": 11.504}, "sites": [["Cr", "4c", 0.0233, 0.25, 0.0971], ["Cr", "4c", 0.181, 0.25, 0.7269], ["Cr", "4c", 0.3674, 0.25, 0.9303], ["C", "4c", 0.0982, 0.25, 0.294], ["C", "4c", 0.2338, 0.25, 0.5461]], "relaxed_in": "r²SCAN", "starting_structure": "a measured one from the Crystallography Open Database"}, "values": {"log_moment_slope_with_log_volume": 4.53, "hydrostatic_bulk_modulus_GPa": 230}, "measured": ["The measured bulk modulus is 292 ± 18 GPa, at room temperature, by x-ray diffraction under pressure, on a powder (Xiong et al., Chinese Physics B, 2020).", "Crystals usually soften as they warm, so a modulus that is measured at room temperature tends to lie below the true one at 0 K.", "Measured: bulk modulus 319 GPa (polycrystal, ultrasonic interferometry)."], "ground_state": {"method": "r²SCAN", "program": "dft", "energy_above_hull_meV_per_atom": 0, "magnetic_order": "antiferromagnetic"}, "notes_on_the_results": {"notes": ["With 2% less and more volume (steps of 0.02 in ln V), and the shape and atoms relaxed, in the same magnetic order, the pressure changes by +4.87 and −4.33 GPa, which is a bulk modulus of 230 GPa. Each 1% of volume changes a by 0.43%, b by 0.22% and c by 0.35%.", "The integral of the spin density's size, which is 0.81 μB per atom, changes by −9.14% when squeezed and by +8.99% when stretched, so d ln m/d ln V is 4.53.", "The remaining notes are on the crystal's structure and ground state.", "Learned potentials relaxed some other structures of this formula and put them higher, and DFT didn't calculate them, so one may still be lower."]}, "run_times": {"this_property": ["r²SCAN relaxation in a fixed cell, 6 runs (20 atoms, 504 k-points, spin-polarised): from 2.6 min (2 steps) to 16 min (6 steps) on 16 vCPUs, summing to 42 min."]}}